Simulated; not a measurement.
{"formula": "Ta1.5Nb1.5B2", "space_group": "P4/mbm", "property": "random alloy", "of": {"alloy": "(Ta1-xNbx)3B2", "x": 0.5}, "method": {"name": "r²SCAN on a special quasirandom cell of 60 atoms, at 0 K and without the entropy of mixing", "program": "The DFT code, and icet 4.0 for the arrangement", "known_error": "We have no test on such alloys, and in our tests on eight alloys of two metals, the mixing energy missed the measured or fitted one by 17 meV per atom on average, and by 48 in Cu–Au."}, "notes": ["Neither end member was found to have moments, and the cell was calculated without spin.", "Ta is spread evenly over 2 kinds of site, though real atoms may prefer one.", "The formation energy is relative to bcc Nb, bcc Ta and α-rhombohedral B."], "structure": {"cell": {"a": 6.194, "c": 3.291}, "sites": [[{"Ta": 0.5, "Nb": 0.5}, "2a", 0, 0, 0], [{"Ta": 0.5, "Nb": 0.5}, "4h", 0.1778, 0.6778, 0.5], ["B", "4g", 0.3931, 0.8931, 0]], "relaxed_in": "r²SCAN", "starting_structure": "one between the relaxed Ta3B2 and Nb3B2, both begun in the structure of Ta3B2, which is a calculated one from the Materials Project"}, "values": {"mixing_energy_meV_per_atom": -0.1, "interaction_parameter_eV_per_shared_site": -0.001, "formation_energy_eV_per_atom": -0.728, "density_g_per_cm3": 11.37, "volume_Å3_per_atom": 12.63, "volume_above_vegards_law_percent": 0.0}, "ground_state": {"method": "r²SCAN", "program": "dft", "energy_above_hull_meV_per_atom": 2}, "notes_on_the_results": {"notes": ["The mixing energy takes the end members on the cell's own k-points, and would be 0.1 meV per atom with them on their usual meshes. In our tests on small cells of metals, the k-points left errors of up to 4 meV per atom in the mixing energy.", "The structure is the supercell's average, in Ta3B2's symmetry, and the atoms lie up to 0.02 Å from its sites. A learned potential took the relaxation's first steps, and DFT finished it.", "Another structure of this formula, one from Alexandria in space group Amm2, lies 3 meV per atom above the crystal, which counts as a tie, and has nearly the same volume."]}, "run_times": {"this_property": ["r²SCAN single point, 5 runs (10 atoms): from 6 s (72 k-points, spin-polarised) to 11 s (640 k-points) on 4 vCPUs (AMD EPYC), summing to 40 s.", "r²SCAN single point (10 atoms, 840 k-points): 22 s on 16 vCPUs (AMD EPYC).", "r²SCAN relaxation (10 atoms, 300 k-points, 5 steps): 9 s on 4 vCPUs (AMD EPYC).", "r²SCAN relaxation (10 atoms, 640 k-points, 6 steps): 8 s on 16 vCPUs (AMD EPYC).", "r²SCAN single point with band energies (10 atoms, 350 k-points, bands at 183 k-points): 6 s on 16 vCPUs (AMD EPYC).", "r²SCAN single point with density of states (10 atoms, 225 k-points, 1,800-point k-mesh for the density of states): 8 s on 4 vCPUs (AMD EPYC).", "r²SCAN+SOC single point with density of states (10 atoms, 225 k-points, 1,800-point k-mesh for the density of states): 15 s on 16 vCPUs (AMD EPYC).", "The learned potential PET-MAD, first guess at the structure, which DFT may not use (10 atoms): 8 s on 4 vCPUs (AMD EPYC).", "r²SCAN single point, 11 runs: from 6 s (10 atoms, 252 k-points, light settings) to 21 s (20 atoms, 128 k-points, spin-polarised, light settings) on 4 vCPUs (Intel Xeon), summing to 2.0 min.", "r²SCAN single point, 4 runs: from 9 s (20 atoms, 160 k-points, spin-polarised, light settings) to 2.5 min (60 atoms, 140 k-points) on 16 vCPUs (Intel Xeon), summing to 3.2 min.", "r²SCAN relaxation (10 atoms, 300 k-points, 5 steps): 10 s on 4 vCPUs (Intel Xeon).", "r²SCAN relaxation (60 atoms, 60 k-points, 5 steps): 1.8 min on 16 vCPUs (Intel Xeon).", "r²SCAN single point with band energies (10 atoms, 350 k-points, bands at 183 k-points): 5 s on 16 vCPUs (Intel Xeon).", "The learned potential PET-MAD, relaxations of the shaken end members, with the choice of their supercell (60 atoms): 18 s on 4 vCPUs (AMD EPYC).", "icet and the learned potential PET-MAD, search for a special quasirandom structure, and its relaxation to start DFT from (60 atoms): 19 s on 4 vCPUs (AMD EPYC).", "Together these used 1.8 vCPU-hours.", "Of these, the runs added for a random alloy's supercell (methods run: r²SCAN, a learned potential) used 1.8 vCPU-hours.", "A calculation may also rest on runs that weren't added for it.", "Its runs, timed or not, include those on its pure end members."]}}